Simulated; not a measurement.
{"formula": "Pd7Se2", "space_group": "P2_1/c", "property": "Bader charges", "method": {"name": "r²SCAN, with Bader's analysis of the density", "program": "our DFT code", "known_error": "In our tests on over 100 crystals, our DFT code's and VASP's mean charges of an element differed by 0.01 e in the median, and by about 0.3 e at most, in perchlorates, where our DFT code's match a calculation with all the electrons."}, "notes": ["Sites are numbered by element in the order of the structure's list, and are given only where an element's atoms differ by 0.05 e or more.", "A Bader charge is not an oxidation state: in a salt it's usually smaller, and in an alloy it also counts how the atoms share the space.", "Our own script averages the atoms' charges, and gives any maximum of the density on a bond between two like atoms of a non-metal or metalloid to those atoms.", "Electrons between the atoms, as in an electride, count as an atom's unless the density has a maximum there."], "structure": {"cell": {"a": 5.594, "b": 5.373, "c": 9.486, "beta": 93.62}, "sites": [["Pd", "2a", 0, 0, 0], ["Pd", "4e", 0.0707, 0.1548, 0.2925], ["Pd", "4e", 0.2955, 0.0816, 0.5738], ["Pd", "4e", 0.4697, 0.5985, 0.6498], ["Se", "4e", 0.2733, 0.728, 0.8787]], "relaxed_in": "r²SCAN", "starting_structure": "a measured one from the Crystallography Open Database"}, "values": {"mean_charges_e": {"Pd": 0.02, "Se": -0.07}, "charges_of_unlike_sites_e": {"Pd1": 0.0, "Pd2": -0.01, "Pd3": 0.02, "Pd4": 0.06}, "mean_basin_volumes_Å3": {"Pd": 16.0, "Se": 15.2}}, "ground_state": {"method": "r²SCAN", "program": "our DFT code", "energy_above_hull_meV_per_atom": 17, "magnetic_order": "none"}, "run_times": {"this_property": ["Our DFT code, r²SCAN single point with Bader charges (18 atoms, 336 k-points): 50 s on 16 vCPUs (AMD EPYC)."]}}